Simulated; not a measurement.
{"formula": "Ca2FeSbO6", "space_group": "I4/m", "property": "orbital make-up of the electronic states", "method": {"name": "r²SCAN+U (U = 2.5 eV on Fe), with Löwdin's projections of the states", "program": "our DFT code", "known_error": "In our tests on eleven compounds of Cr to Ni, VASP's U, which acts on other orbitals than our DFT code's, gave the d states 1 to 9 points more of the valence edge, in one made the lowest empty state another band's, and moved the d states' centre up by up to 0.4 eV and the anion's p down by up to 0.6 in the five where those were compared, while another choice of orbitals often changes a share by 10 to 60% of itself."}, "notes": ["Our DFT code projects the states on free atoms' orbitals, made orthogonal by Löwdin's method, and our own script averages over energy, so counts and shares are approximate.", "A shell's centre is the mean energy of the middle 80% of its filled states, over all its element's atoms, and its marks are the means around their 10% and 90% points. Its count includes its share of the bonds, so a formally empty shell has one too.", "What a shell has below the lowest energy that is counted, as in the 2s bands of N, O and F, is left out, so its count can be short.", "Energies are from the valence-band top, and states are counted down to −12 eV, or −17 for Sb 5s. A shell may have gaps between its marks, so its centre is a mean and needn't be a level. Weight in a distant band can pull a mark far out, and the centre too.", "The U lowers the filled states of the shell that it acts on and raises the empty ones, so these figures depend on its size.", "The shares of the highest filled and the lowest empty state are means over any states that are degenerate with them. Those within 0.3 eV can differ, since a flatter band nearby can outweigh that state.", "The rest of the states lies in shells that aren't named, such as most elements' outer s, or in no orbital, as between the atoms. Most metals' empty p shells aren't projected on, so their neighbours' counts and shares take in part of that weight.", "The empty d shell of Ca is projected on for the shares, and not for the counts.", "The d shell of Ca is wide enough to take in part of the neighbours' states, so its weight in the filled states can be too high.", "These states are calculated without spin–orbit coupling, which would split Sb 5p.", "The remaining notes are on the crystal's structure and ground state.", "In our tests on oxides, the gap in r²SCAN with a U missed measured ones by 0.5 eV on average, and was about as often too wide as too narrow.", "r²SCAN+U can choose the wrong magnetic order, or give one to a crystal that really has none."], "caution": "The crystal's structure or ground state is in some doubt; see the notes after the results.", "structure": {"cell": {"a": 5.449, "c": 7.911}, "sites": [["Ca", "4d", 0, 0.5, 0.25], ["Fe", "2a", 0, 0, 0], ["Sb", "2b", 0, 0, 0.5], ["O", "4e", 0, 0, 0.2513], ["O", "8h", 0.1877, 0.3172, 0]], "relaxed_in": "r²SCAN+U (U = 2.5 eV on Fe)", "starting_structure": "a calculated one from the Alexandria database"}, "values": {"filled_shells": {"Fe 3d": {"electrons_per_atom": 5.6, "centre_eV": -5.62, "lower_mark_eV": -7.0, "upper_mark_eV": -1.8}, "Sb 5s": {"electrons_per_atom": 0.6, "centre_eV": -8.24, "lower_mark_eV": -8.7, "upper_mark_eV": -5.2}, "Sb 5p": {"electrons_per_atom": 1.0, "centre_eV": -4.85, "lower_mark_eV": -6.4, "upper_mark_eV": -2.4}, "O 2p": {"electrons_per_atom": 5.2, "centre_eV": -2.39, "lower_mark_eV": -5.6, "upper_mark_eV": -0.7}}, "shares_within_0.3_eV_of_the_valence_band_top_percent": {"O 2p": 82, "Fe 3d": 13, "Ca 3d": 1, "the rest": 3}, "shares_within_0.3_eV_of_the_conduction_band_bottom_percent": {"Fe 3d": 88, "O 2p": 8, "Sb 5s": 1, "Ca 3d": 1, "Sb 5p": 1, "the rest": 1}, "shares_of_the_highest_filled_state_percent": {"O 2p": 77, "Fe 3d": 18, "Ca 3d": 1, "the rest": 3}, "shares_of_the_lowest_empty_state_percent": {"Fe 3d": 76, "Sb 5s": 11, "O 2p": 9, "the rest": 4}}, "ground_state": {"method": "r²SCAN+U", "program": "our DFT code", "energy_above_hull_meV_per_atom": 38, "magnetic_order": "antiferromagnetic"}, "notes_on_the_results": {"notes": ["The remaining notes are on the crystal's structure and ground state.", "The crystal lies 38 meV per atom above another structure of this formula, one from the Materials Project in space group P2_1/c."]}, "run_times": {"this_property": ["Our DFT code, r²SCAN+U single point with density of states, 2 runs (20 atoms, 100 k-points, 700-point k-mesh for the density of states, spin-polarised): 25 to 29 s each on 16 vCPUs (AMD EPYC).", "Of these, the runs added for the analysis of the shells (methods run: r²SCAN+U) used 7.7 vCPU-minutes.", "Of these, the runs added for the analysis of the band edges (methods run: r²SCAN+U) used 6.7 vCPU-minutes.", "A calculation may also rest on runs that weren't added for it."]}}